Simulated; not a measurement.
{"formula": "La4ON2", "space_group": "R-3m", "property": "electric field gradients and quadrupole couplings", "method": {"name": "r²SCAN+rVV10", "program": "dft", "known_error": "In our tests on 74 crystals, none a known magnet or with a U, 83 quadrupole couplings lay typically 10% from the measured ones, but small ones can be far off, and in four salts with nearly degenerate d orbitals Fe's Mössbauer splittings were mostly 1.6 to 3 times too large."}, "notes": ["The gradients are for atoms at rest. Vzz is the tensor's principal value of largest size. A coupling is the size of eQVzz/h, for the isotope's tabulated quadrupole moment Q (Stone, IAEA, INDC(NDS)-0833, 2021). A site's number counts its element's sites in the structure's order.", "The gradients are those of the magnetic state, whose order, uneven filling of the orbitals or slight distortion can give a site a gradient or an asymmetry that the structure's symmetry forbids. Where it makes a site's atoms differ, the largest is given. An NQR line leaves out the hyperfine field of that order, which would split it."], "caution": "Some of these results are doubtful; see the notes after them.", "structure": {"cell": {"a": 3.672, "c": 38.075}, "sites": [["La", "6c", 0, 0, 0.1167], ["La", "6c", 0, 0, 0.2926], ["O", "3a", 0, 0, 0], ["N", "6c", 0, 0, 0.4119]], "relaxed_in": "r²SCAN+rVV10", "starting_structure": "a calculated one from the Alexandria database"}, "values": {"sites": {"La1": {"Vzz_1e21_V_per_m2": -10.0, "asymmetry": 0.0, "isotope": "139La", "quadrupole_coupling_size_MHz": 50.0, "highest_NQR_line_MHz": 10.7}, "La2": {"Vzz_1e21_V_per_m2": 0.83, "asymmetry": 0.0, "isotope": "139La", "quadrupole_coupling_size_MHz": 4.13, "highest_NQR_line_MHz": 0.885}, "O": {"Vzz_1e21_V_per_m2": -0.5, "asymmetry": 0.0, "isotope": "17O", "quadrupole_coupling_size_MHz": 0.307, "highest_NQR_line_MHz": 0.092}, "N": {"Vzz_1e21_V_per_m2": 0.29, "asymmetry": 0.0, "Vzz_axis": "along c", "isotope": "14N", "quadrupole_coupling_size_MHz": 0.144, "highest_NQR_line_MHz": 0.108}}}, "ground_state": {"method": "r²SCAN+rVV10", "program": "dft", "energy_above_hull_meV_per_atom": 32, "magnetic_order": "ferromagnetic", "kind_of_order_is_decided_in_this_method": false}, "notes_on_the_results": {"notes": ["By Löwdin's projections, N's p orbital along the axis of Vzz holds 1.35 electrons, and the two across it 1.36 each on average. These counts move charge from anions to cations, so they compare only between sites with like neighbours, and to about 0.03 electron. In our tests an imbalance of under 0.2 electron followed the gradient poorly.", "At La1, La2 and O, a coarser mesh of k-points may change the gradient by up to a quarter, or by 0.04 × 10²¹ V/m² where it is small.", "The remaining notes are on the crystal's structure and ground state.", "The magnetic order is undecided, since a rougher run with opposed spins, which are slight within the atomic spheres, ended near or below parallel spins and wasn't followed up. DFT often gives a metal weak moments that the real one lacks, so this one's may not be real."]}, "run_times": {"this_property": ["r²SCAN+rVV10 single point with electric field gradients, 2 runs (7 atoms, spin-polarised): 31 s (1,568 k-points) and 58 s (3,125 k-points) on 16 vCPUs.", "r²SCAN+rVV10 single point (7 atoms, 675 k-points, spin-polarised): 19 s on 16 vCPUs (AMD EPYC).", "Together these used 29 vCPU-minutes."]}}